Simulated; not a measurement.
{"material": "amorphous SiO₂/largely crystalline HfO₂ with an oxide layer of Zr, at 3.6×10¹⁴ cations/cm²", "family": "thinner and thicker dipole layers between amorphous silica and largely crystalline hafnia", "design": {"dopant": "Zr", "codopant": null, "share": 50, "cations": 4}, "added_cations_1e14_per_cm2": {"Zr": 3.63}, "method": "Learned potentials made this structure. NEP89 quenched the two films, and PET-MAD relaxed them, and then, with every mass set to 25 u, melted the middle of the stack at 5000 K, held it at 3200 K for 4.5 ps, cooled it to 1400 K in 9 ps and then to 100 K, and relaxed it. r²SCAN at 500 eV (PAW, Γ point, dipole correction) then relaxed it for up to 12 steps, towards 0.12 eV/Å. Atoms tagged 0 stayed where the potentials put them, and those tagged 2 moved as one body. The undoped stacks' and crystalline oxides' values were calculated beforehand in the DFT code, with the same PAW files. A threshold shift is the vacuum step of a blank, which is the same stack with a layer of HfO₂, less this stack's. The blank's layer has as many cations as this one. What HSE06 adds to the blank is taken from a blank with eight. No cell was tested for whether bonds still join the silica to the hafnia.", "check_against_measurements": "At this dose the method failed its check. With La, Al and Y, mean shifts from the blank were 0.165 V off, where predicting no shift gives 0.166, though the three came out in the measured order. From the stack with no layer, which wasn't the check's zero, they were 0.05 V off. The measured values were interpolated or scaled from other doses, and the other elements and quantities are unchecked at this one. No measured shift was compared for Zr.", "limits": "There is no silicon channel, gate metal or fixed charge, and the layer was put at the interface by hand. The potentials have no explicit long-range electrostatics. PET-MAD's energies favour large dipoles more than r²SCAN's do, so it probably exaggerates differences between layers. The slab's free faces can set its gap. The melt's height is fixed by an assumed volume for each oxide, which the added thickness mostly repeats.", "note": "This is one small glass. Its step scatters from glass to glass by 0.6 to 1.2 V, depending on the layer, so only the mean of many is a prediction. A state's shares are as the DFT code divides it among the atoms, and another division would give other shares.", "zero_of_the_shifts": "The blank only adds HfO₂ to HfO₂, which should shift nothing, yet its vacuum step lies 0.21 ± 0.05 V from that of the stack with no layer, for an unknown cause. So the zero of these shifts is unsure by about that much, and those from the blank were mostly more negative than the measured ones. This layer's mean shift is negative from the blank and positive from the stack with no layer, so the calculation doesn't show which way it moves a threshold.", "threshold_shift_of_all_cells_V": {"mean": -0.005, "standard_error": 0.066, "cells": 126, "mean_from_the_stack_with_no_layer": 0.207}, "r2SCAN": {"vacuum_step_hafnia_less_silica_eV": -2.293, "slab_gap_eV": 3.841, "highest_filled_state_shares": {"Si": 0.03, "O": 0.96, "Hf": 0.01, "Zr": 0.01}, "lowest_empty_state_shares": {"Si": 0.0, "O": 0.39, "Hf": 0.61, "Zr": 0.0}, "threshold_shift_V": 1.061, "largest_force_left_eV_per_angstrom": 0.088, "dopants": {"Zr": {"effective_coordination_number": 5.15, "oxygen_bond_angstrom": 2.084, "share_of_its_oxygens_on_Si": 0.44, "share_of_its_oxygens_on_Hf": 0.61}}, "Si_O_Si_bridges": 42, "oxygens_on_one_Si": 12, "O_O_bonds": 0}, "structure_from_the_learned_potentials": {"cell_angstrom": [10.5, 10.5, 28.0], "elements": "Si Si O O Si O Si O Si Si O O O O O O Si O O Si O O Si O O O O O Si O O O O Si O O Si Si O O Si O Si Si O O Si Si O O O O O O Si O O O O O O O Si O O Si O Si Si O O Si O O O Hf Hf O Hf Hf O Hf Hf O O O O O O Hf O O O O O O O O O Hf Hf O O O Hf Hf O O O Hf O O O O Hf O Hf O O Hf Hf O Hf Hf Hf Hf O O O O O Hf O Hf O O O O O Hf O O O Hf O O O Zr Zr O O O Zr O Zr O", "tags": "101011110001111000100001101100000001100111100011101010011100011000010001112212221112122122111221222121121112122221211122121121211122221121211122111111111111", "positions_angstrom": [[0.926, 3.995, 11.746], [3.743, 7.962, 6.266], [9.926, 7.386, 13.216], [6.683, 7.696, 8.161], [9.81, 6.416, 11.923], [1.344, 7.99, 9.512], [4.96, 0.726, 12.502], [2.7, 5.614, 9.32], [7.82, 4.75, 7.319], [2.595, 2.684, 7.595], [5.491, 1.182, 6.432], [3.688, 0.195, 13.474], [6.22, 4.815, 12.837], [6.613, 5.582, 15.303], [5.316, 10.497, 11.059], [7.615, 5.301, 8.837], [2.109, 6.927, 8.575], [10.08, 1.79, 8.431], [6.286, 6.582, 10.654], [6.416, 6.373, 9.045], [4.412, 10.348, 8.394], [3.906, 3.559, 7.914], [4.159, 0.345, 6.858], [8.53, 4.218, 14.198], [6.842, 7.342, 13.146], [9.396, 4.462, 7.155], [0.683, 2.141, 19.08], [3.972, 1.81, 10.158], [6.806, 7.455, 6.549], [1.114, 6.364, 7.443], [6.284, 1.548, 8.928], [2.072, 2.208, 9.031], [2.573, 7.153, 5.413], [4.028, 4.717, 9.035], [5.128, 5.672, 8.382], [0.268, 3.692, 10.275], [10.244, 8.281, 9.643], [6.64, 1.864, 7.363], [7.368, 5.939, 6.293], [4.747, 2.347, 12.439], [10.359, 0.043, 11.769], [0.703, 5.582, 11.935], [8.866, 0.06, 14.436], [9.496, 8.738, 6.621], [3.752, 9.564, 5.966], [1.523, 3.654, 6.922], [6.909, 4.339, 14.238], [0.555, 2.23, 9.634], [4.6, 4.238, 10.46], [0.493, 5.216, 5.226], [8.436, 5.583, 11.951], [6.892, 3.44, 7.086], [0.314, 3.31, 13.071], [9.544, 8.254, 8.182], [1.056, 6.641, 5.851], [9.621, 7.089, 10.477], [9.943, 9.593, 10.518], [0.366, 1.338, 10.95], [3.296, 7.754, 7.83], [2.926, 1.389, 6.704], [8.011, 1.134, 6.965], [1.132, 10.101, 12.642], [3.915, 3.006, 11.238], [10.473, 7.84, 5.668], [5.292, 7.533, 5.933], [9.605, 1.288, 6.937], [10.063, 10.273, 6.556], [5.033, 0.742, 9.623], [0.107, 3.94, 6.218], [7.954, 8.522, 6.079], [10.096, 2.412, 5.829], [6.908, 6.116, 12.094], [8.857, 1.531, 15.237], [8.742, 9.188, 18.426], [2.019, 3.839, 20.958], [8.739, 0.338, 22.339], [7.108, 5.482, 17.33], [4.737, 7.344, 20.764], [3.492, 0.34, 22.349], [6.153, 2.09, 21.239], [1.838, 8.621, 15.361], [9.879, 0.283, 18.69], [1.931, 1.988, 17.204], [9.99, 3.842, 20.753], [0.87, 0.216, 17.321], [9.988, 0.341, 20.757], [4.788, 2.094, 22.715], [5.989, 9.139, 19.185], [4.738, 0.344, 20.761], [0.906, 5.59, 21.239], [0.685, 5.422, 18.974], [5.074, 8.563, 15.267], [6.405, 2.951, 14.894], [9.987, 7.342, 20.754], [2.018, 7.342, 20.959], [6.044, 3.757, 17.313], [10.036, 2.093, 22.713], [7.596, 9.091, 22.763], [7.596, 5.586, 22.768], [4.841, 7.53, 18.585], [6.153, 9.09, 21.241], [8.706, 1.874, 18.267], [3.065, 4.048, 17.414], [2.345, 2.091, 22.774], [9.651, 7.481, 18.646], [4.97, 0.351, 18.64], [10.195, 9.734, 14.934], [2.346, 9.091, 22.774], [0.556, 7.415, 17.198], [3.49, 7.34, 22.351], [7.268, 0.34, 20.947], [4.738, 3.848, 20.763], [2.018, 0.34, 20.961], [3.631, 9.295, 18.465], [0.905, 2.09, 21.243], [3.511, 1.81, 18.51], [6.889, 7.728, 15.08], [5.615, 5.576, 19.032], [10.037, 9.087, 22.714], [8.742, 7.337, 22.34], [9.752, 3.74, 18.568], [7.595, 2.088, 22.762], [2.017, 8.949, 17.372], [1.671, 5.514, 17.197], [0.904, 9.09, 21.242], [10.427, 7.572, 15.101], [7.268, 3.84, 20.949], [6.246, 7.303, 17.198], [1.279, 1.901, 15.21], [8.566, 3.979, 16.841], [7.265, 7.338, 20.955], [3.49, 3.84, 22.35], [10.037, 5.588, 22.71], [8.741, 3.838, 22.338], [0.743, 8.987, 19.152], [8.699, 7.188, 16.083], [4.788, 5.591, 22.725], [3.084, 6.951, 17.648], [2.345, 5.591, 22.77], [4.628, 3.608, 18.664], [7.64, 9.64, 14.992], [8.596, 5.703, 18.724], [4.79, 9.093, 22.72], [6.151, 5.588, 21.246], [0.568, 3.596, 17.009], [5.941, 2.084, 19.208], [2.472, 3.505, 11.715], [1.762, 0.024, 14.472], [7.356, 2.253, 16.529], [6.137, 0.465, 13.537], [3.205, 0.34, 16.191], [9.113, 0.292, 12.818], [5.085, 10.445, 15.155], [0.691, 5.547, 15.356], [10.222, 3.558, 14.909], [5.989, 0.72, 16.884]]}, "structure_after_r2SCAN": {"cell_angstrom": [10.5, 10.5, 28.0], "elements": "Si Si O O Si O Si O Si Si O O O O O O Si O O Si O O Si O O O O O Si O O O O Si O O Si Si O O Si O Si Si O O Si Si O O O O O O Si O O O O O O O Si O O Si O Si Si O O Si O O O Hf Hf O Hf Hf O Hf Hf O O O O O O Hf O O O O O O O O O Hf Hf O O O Hf Hf O O O Hf O O O O Hf O Hf O O Hf Hf O Hf Hf Hf Hf O O O O O Hf O Hf O O O O O Hf O O O Hf O O O Zr Zr O O O Zr O Zr O", "tags": "101011110001111000100001101100000001100111100011101010011100011000010001112212221112122122111221222121121112122221211122121121211122221121211122111111111111", "positions_angstrom": [[1.028, 3.849, 11.779], [3.743, 7.962, 6.266], [9.934, 7.196, 13.208], [6.683, 7.696, 8.161], [9.87, 6.25, 11.886], [1.366, 8.013, 9.497], [5.092, 0.599, 12.455], [2.704, 5.615, 9.335], [7.82, 4.75, 7.319], [2.595, 2.684, 7.595], [5.491, 1.182, 6.432], [3.855, -0.022, 13.407], [6.38, 4.574, 12.802], [6.888, 5.295, 15.247], [5.416, 10.419, 10.994], [7.615, 5.301, 8.837], [2.109, 6.927, 8.575], [10.08, 1.79, 8.431], [6.311, 6.498, 10.672], [6.416, 6.373, 9.045], [4.412, 10.348, 8.394], [3.906, 3.559, 7.914], [4.159, 0.345, 6.858], [8.776, 3.977, 14.083], [6.948, 7.107, 13.144], [9.396, 4.462, 7.155], [0.982, 1.792, 18.989], [3.974, 1.725, 10.17], [6.806, 7.455, 6.549], [1.114, 6.364, 7.443], [6.284, 1.548, 8.928], [2.072, 2.208, 9.031], [2.573, 7.153, 5.413], [4.028, 4.717, 9.035], [5.128, 5.672, 8.382], [0.284, 3.564, 10.357], [10.255, 8.2, 9.629], [6.64, 1.864, 7.363], [7.368, 5.939, 6.293], [4.85, 2.219, 12.421], [10.469, -0.114, 11.733], [0.755, 5.417, 12.022], [9.081, -0.21, 14.416], [9.496, 8.738, 6.621], [3.752, 9.564, 5.966], [1.523, 3.654, 6.922], [7.158, 4.072, 14.154], [0.574, 2.144, 9.64], [4.652, 4.171, 10.426], [0.493, 5.216, 5.226], [8.506, 5.408, 11.844], [6.892, 3.44, 7.086], [0.517, 3.031, 13.065], [9.544, 8.254, 8.182], [1.056, 6.641, 5.851], [9.762, 6.922, 10.434], [9.885, 9.453, 10.552], [0.491, 1.152, 10.891], [3.296, 7.754, 7.83], [2.926, 1.389, 6.704], [8.011, 1.134, 6.965], [1.255, 9.873, 12.557], [4.013, 2.928, 11.233], [10.473, 7.84, 5.668], [5.292, 7.533, 5.933], [9.605, 1.288, 6.937], [10.063, 10.273, 6.556], [5.065, 0.706, 9.607], [0.107, 3.94, 6.218], [7.954, 8.522, 6.079], [10.096, 2.412, 5.829], [6.983, 5.922, 12.05], [9.106, 1.247, 15.232], [9.038, 8.844, 18.359], [2.323, 3.479, 20.86], [9.043, -0.022, 22.241], [7.397, 5.166, 17.258], [5.041, 6.984, 20.666], [3.796, -0.02, 22.251], [6.457, 1.73, 21.141], [2.055, 8.297, 15.233], [10.157, -0.056, 18.596], [2.204, 1.651, 17.125], [10.294, 3.482, 20.655], [1.132, -0.126, 17.233], [10.292, -0.019, 20.659], [5.092, 1.734, 22.617], [6.275, 8.785, 19.091], [5.042, -0.016, 20.663], [1.21, 5.23, 21.141], [0.998, 5.095, 18.888], [5.303, 8.268, 15.255], [6.696, 2.676, 14.829], [10.291, 6.981, 20.656], [2.322, 6.982, 20.861], [6.31, 3.449, 17.228], [10.34, 1.733, 22.615], [7.9, 8.731, 22.665], [7.9, 5.226, 22.67], [5.104, 7.185, 18.499], [6.457, 8.73, 21.143], [8.994, 1.556, 18.199], [3.334, 3.709, 17.356], [2.649, 1.73, 22.676], [9.953, 7.14, 18.546], [5.263, -0.007, 18.545], [10.392, 9.435, 14.897], [2.65, 8.731, 22.676], [0.851, 7.089, 17.103], [3.794, 6.98, 22.253], [7.572, -0.02, 20.85], [5.042, 3.488, 20.666], [2.322, -0.02, 20.863], [3.919, 8.952, 18.366], [1.209, 1.73, 21.145], [3.811, 1.457, 18.398], [7.123, 7.453, 15.062], [5.909, 5.232, 18.958], [10.341, 8.726, 22.616], [9.046, 6.977, 22.242], [10.031, 3.408, 18.479], [7.899, 1.728, 22.664], [2.312, 8.626, 17.251], [1.954, 5.188, 17.09], [1.208, 8.73, 21.144], [10.653, 7.256, 15.033], [7.572, 3.48, 20.851], [6.505, 6.968, 17.131], [1.521, 1.581, 15.151], [8.839, 3.654, 16.744], [7.569, 6.978, 20.857], [3.794, 3.48, 22.252], [10.341, 5.228, 22.612], [9.045, 3.478, 22.24], [1.046, 8.642, 19.058], [8.957, 6.889, 16.087], [5.092, 5.231, 22.627], [3.371, 6.619, 17.525], [2.649, 5.231, 22.672], [4.908, 3.258, 18.575], [7.824, 9.386, 14.928], [8.901, 5.35, 18.65], [5.094, 8.733, 22.622], [6.455, 5.228, 21.148], [0.842, 3.28, 16.936], [6.24, 1.731, 19.105], [2.591, 3.461, 11.719], [1.949, -0.281, 14.375], [7.58, 1.938, 16.477], [6.294, 0.275, 13.45], [3.414, -0.028, 16.113], [9.278, 0.138, 12.832], [5.288, 10.145, 15.054], [0.919, 5.242, 15.284], [10.413, 3.246, 14.884], [6.21, 0.406, 16.772]]}, "run_times": ["melt and quench of 2 cells with the learned potential PET-MAD, 64 runs (156 atoms): 1,876 to 5,556 s each on 4 vCPUs (AMD EPYC, Intel Xeon).", "r²SCAN relaxation, 128 runs (156 atoms): 100 to 693 s each on 16 vCPUs (AMD EPYC, Intel Xeon).", "HSE06 single point, 4 runs (156 atoms): 367 to 879 s each on 16 vCPUs (AMD EPYC, Intel Xeon)."]}